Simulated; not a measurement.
{"formula": "Pt2Ag2Au3", "space_group": "C2/m", "property": "optical response and colour of a metal", "method": {"name": "r²SCAN", "program": "dft", "known_error": "In our tests on 21 metals, its reflectance near 633 nm missed the measured one by 4 percentage points in the median, but by 19 to 28 in copper, TiN and AuAl₂, and in an earlier test by 38 in VN."}, "notes": ["The spectrum is that of independent particles, without local fields or spin–orbit coupling. The free electrons' damping isn't calculated, but taken as 0.1 eV. The transitions between bands are smeared by 0.1 eV, and their lifetimes, which would smooth peaks and dips, are left out.", "A reflectance is a flat surface's at normal incidence, and the colour is that of its mirror reflection in daylight. They and ε are means over polarisations. The film is free-standing and has that mean ε, and the sunlight is AM1.5G. The sphere is far smaller than the wavelength, and a value for a range is a mean over photon energy.", "r²SCAN puts the filled d bands of Ag and Au too high, so any transitions from them begin too low, in a true metal by some tenths of an eV.", "The lowest plasmon is taken as the first energy at which ε₁ rises through zero with an ε₂ under 2, or under 5 if that zero is sharp. The strongest peak of energy loss can lie far higher. Over 8 eV ε₁ often grazes zero, so the plasmon can be many eV wide, and another zero could have counted. Its energy hasn't been tested against measurement."], "values": {"unscreened_plasma_energy_of_free_electrons_eV": 5.5, "least_unscreened_plasma_energy_over_polarisations_eV": 5.21, "polarisation_of_plasmon_and_onset": "none, as they are those of the mean ε", "lowest_plasmon_eV": 22.87, "interband_onset_eV": null, "reflectance_percent": {"450 nm": 56, "550 nm": 60, "633 nm": 63, "650 nm": 63}, "permittivity_at_633_nm": {"ε1": -8.0, "ε2": 19}, "interband_ε2": {"0.5 eV": 70, "0.75 eV": 37, "1 eV": 28, "1.25 eV": 24, "1.5 eV": 23, "2 eV": 18, "3 eV": 10, "5 eV": 5.2}, "plasmonic_quality_−ε1/ε2_at_633_nm": 0.42, "colour_CIELAB": {"L*": 82, "a*": 0, "b*": 4, "C*": 4}, "sunlight_absorbed_by_an_opaque_piece_percent": 34, "daylight_through_a_10_nm_film_percent": 25, "width_of_hyperbolic_range_eV": 0.0, "absorption_of_a_small_sphere_in_water_um2_per_um3": {"400 to 700 nm": 19, "700 to 1350 nm": 5.0}, "mean_interband_ε2_from_800_to_2500_nm": 32}, "structure": {"cell": {"a": 9.019, "b": 4.114, "c": 6.371, "beta": 98.39}, "sites": [["Pt", "4i", 0.1417, 0, 0.4276], ["Ag", "4i", 0.4265, 0, 0.2901], ["Au", "2a", 0, 0, 0], ["Au", "4i", 0.2862, 0, 0.8497]], "relaxed_in": "r²SCAN", "starting_structure": "a calculated one from the Alexandria database"}, "ground_state": {"method": "r²SCAN", "program": "dft", "energy_above_hull_meV_per_atom": 46, "magnetic_order": "none"}, "notes_on_the_results": {"notes": ["The free electrons' plasma energy is 5.50 eV (5.7 at 24° from a, 5.6 along b and 5.2 at 32° from c). The mean ε₁ first rises through zero at 5.71 eV, but with an ε₂ of 4.4 that is too damped to count as a plasmon. With such a loss a zero counts only if its width is under a fifth of its energy, and this one's width is more than that energy. The lowest zero that is sharp, or has little loss, is the plasmon at 22.87 eV.", "The mean ε₂ of the transitions between bands is already over 1 at 0.3 eV, the lowest energy that is looked at, so no onset is given. A clear window, in which it stays under 1 just above the plasmon, is looked for only where the plasmon lies under 5 eV.", "At 633 nm, depending on the polarisation, the reflectance runs from 60 to 65%, a contrast of 5 points.", "The absorption of a small sphere of it in water has no strong, clear peak between 0.5 and 5 eV, but rises to 81 μm² per μm³ by 5 eV. The sphere's plasmon needs ε₁ near −3.5 and a small ε₂.", "From 5.62 eV to 5.79 eV, ε₁ is negative for one polarisation and positive for another. But to count as hyperbolic it has to be larger in size than ε₂ in both, and no such range is 0.05 eV wide. Within that stretch it comes nearest at 5.72 eV, where ε is −0.11 + 4.2i at 18° from a and 0.12 + 4.6i along b."]}, "run_times": {"this_property": ["r²SCAN single point with independent-particle optics (7 atoms, 576 k-points, 114 bands, k·p interpolation between the k-points): 3.0 min on 4 vCPUs (Intel Xeon)."]}}